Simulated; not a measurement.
{"formula": "Mn3Cr2Si3O12", "space_group": "Ia-3d", "property": "phonon spectrum", "method": {"name": "harmonic phonons by finite displacements in r²SCAN+U", "program": "The DFT code for the forces and phonopy 4.13 for the interpolation, with our own scripts for the force constants and sums", "known_error": "In our tests of r²SCAN on magnetic insulators, mostly with a U, the highest optical frequency at Γ, without any longitudinal shift, was typically 1% from the measured one and at worst 35% (17 crystals), and the entropy, which lacks the spins' part, up to 22% too low (4)."}, "notes": ["The force constants are from frozen waves at 2 distinct wavevectors, on a superlattice that is at least 11 Å across.", "The LO–TO splitting is from Born charges and ε∞ found by perturbation theory with PBEsol+U, on the crystal as relaxed in PBEsol+U, with a U of 2.8 eV on Cr and 3.9 eV on Mn, so the longitudinal modes and the highest frequency are less sure than the rest.", "The sums over the modes are given whether or not the crystal survives to each temperature, and leave out anharmonicity, thermal expansion and the spins' part.", "An instability between the calculated wavevectors could be missed, as could a weak one to a uniform strain.", "The Debye temperature is that of a Debye spectrum with the same mean frequency, and can lie far from the usual one, which rests on the sound waves.", "The dispersion's lines are in the reciprocal axes of the conventional cell, and run from Γ up to the wave that doubles the primitive cell. A point with * is interpolated, which is least sure for the lowest branches, and can make a real mode imaginary. At ζ = 0 the longitudinal modes have their shift for that direction. Only the lowest and the highest modes are listed, and … stands for the rest.", "The remaining notes are on the crystal's structure and ground state.", "In our tests on oxides, the gap in r²SCAN with a U missed measured ones by 0.5 eV on average, and was about as often too wide as too narrow.", "r²SCAN+U can choose the wrong magnetic order, or give one to a crystal that really has none."], "structure": {"cell": {"a": 11.782}, "sites": [["Mn", "24c", 0.125, 0, 0.25], ["Cr", "16a", 0, 0, 0], ["Si", "24d", 0.375, 0, 0.25], ["O", "96h", 0.036, 0.0509, 0.6558]], "relaxed_in": "r²SCAN+U (U = 1.7 eV on Mn and 1 eV on Cr)", "starting_structure": "a calculated one from the Materials Project"}, "values": {"has_imaginary_modes": false, "highest_frequency_cm-1": 1013, "optical_frequencies_at_gamma_cm-1": [97, 97, 97, 106, 106, 106, 107, 107, 107, 118, 118, 118, 121, 121, 121, 128, 128, 128, 128, 142, 142, 142, 147, 147, 147, 155, 155, 158, 168, 168, 168, 178, 178, 178, 180, 180, 180, 182, 182, 187, 187, 187, 190, 190, 190, 209, 209, 209, 212, 212, 212, 214, 214, 222, 230, 230, 230, 230, 230, 230, 239, 239, 239, 258, 258, 258, 259, 270, 270, 270, 278, 282, 282, 282, 284, 284, 286, 286, 286, 291, 291, 291, 296, 296, 301, 301, 301, 312, 312, 312, 318, 318, 318, 326, 326, 326, 328, 328, 328, 328, 328, 332, 338, 338, 346, 352, 352, 352, 353, 353, 362, 362, 362, 363, 363, 363, 365, 365, 367, 372, 372, 372, 385, 385, 385, 395, 395, 395, 401, 425, 425, 425, 436, 441, 441, 441, 445, 445, 446, 446, 446, 448, 448, 448, 450, 481, 481, 481, 486, 486, 488, 488, 491, 491, 491, 502, 502, 502, 505, 505, 505, 520, 543, 543, 543, 543, 543, 543, 550, 566, 566, 566, 574, 574, 574, 587, 587, 590, 590, 590, 602, 602, 608, 608, 608, 608, 608, 608, 661, 831, 831, 831, 838, 838, 838, 847, 847, 847, 850, 850, 850, 855, 855, 860, 862, 862, 862, 865, 865, 865, 866, 866, 866, 875, 875, 881, 881, 881, 888, 892, 892, 892, 896, 896, 909, 909, 909, 927, 927, 931, 931, 931, 962, 989, 1013, 1013, 1013], "frequencies_at_zone_boundary_cm-1": {"H": [93, 93, 96, 96, 96, 96, 96, 96, 97, 97, 97, 97, 121, 121, 121, 121, 121, 121, 123, 123, 126, 126, 126, 126, 143, 143, 143, 143, 157, 157, 157, 157, 157, 157, 178, 178, 178, 178, 178, 178, 193, 193, 197, 197, 197, 197, 197, 197, 218, 218, 223, 223, 223, 223, 223, 223, 238, 238, 238, 238, 238, 238, 244, 244, 244, 244, 244, 244, 262, 262, 262, 262, 262, 262, 263, 263, 263, 263, 263, 263, 282, 282, 282, 282, 292, 292, 292, 292, 292, 292, 308, 308, 308, 308, 308, 308, 320, 320, 320, 320, 332, 332, 332, 332, 332, 332, 362, 362, 362, 362, 362, 362, 364, 364, 371, 371, 371, 371, 371, 371, 395, 395, 395, 395, 402, 402, 402, 402, 402, 402, 403, 403, 414, 414, 414, 414, 414, 414, 433, 433, 433, 433, 433, 433, 455, 455, 455, 455, 455, 455, 494, 494, 494, 494, 494, 494, 495, 495, 495, 495, 505, 505, 518, 518, 518, 518, 518, 518, 567, 567, 567, 567, 567, 567, 571, 571, 571, 571, 586, 586, 588, 588, 588, 588, 588, 588, 626, 626, 626, 626, 626, 626, 833, 833, 833, 833, 842, 842, 842, 842, 842, 842, 860, 860, 860, 860, 863, 863, 863, 863, 863, 863, 866, 866, 873, 873, 873, 873, 873, 873, 881, 881, 881, 881, 881, 881, 927, 927, 927, 927, 927, 927, 960, 960, 992, 992, 992, 992, 992, 992]}, "dispersion_cm-1": {"(ζ, 0, 0)": {"ζ = 0": [0, 0, 0, 97, 97, 102, 106, 106, 106, 107, 107, 107, 118, 118, 118, 121, 121, 126, 128, 128, 128, 128, 142, 142, 147, 147, 147, 152, 155, 155, 158, "…", 931, 931, 931, 962, 985, 989, 1013, 1013, 1013], "ζ = 1/2*": [53, 53, 98, 98, 98, 102, 102, 104, 105, 105, 105, 105, 108, 116, 116, 122, 125, 125, 126, 129, 129, 132, "…", 973, 988, 991, 1005, 1005, 1007], "ζ = 1": [93, 93, 96, 96, 96, 96, 96, 96, 97, 97, 97, 97, 121, 121, 121, 121, 121, 121, 123, 123, 126, 126, 126, 126, 143, 143, 143, 143, 157, 157, 157, 157, 157, 157, 178, 178, 178, 178, 178, 178, 193, 193, 197, 197, 197, 197, 197, 197, 218, 218, 223, 223, 223, 223, 223, 223, 238, 238, 238, 238, 238, 238, 244, 244, 244, 244, 244, 244, "…", 873, 873, 873, 873, 873, 873, 881, 881, 881, 881, 881, 881, 927, 927, 927, 927, 927, 927, 960, 960, 992, 992, 992, 992, 992, 992]}, "(ζ, ζ, 0)": {"ζ = 0": [0, 0, 0, 97, 97, 102, 106, 106, 106, 107, 107, 107, 118, 118, 118, 121, 121, 126, 128, 128, 128, 128, 142, 142, 147, 147, 147, 152, 155, 155, 158, "…", 931, 931, 931, 962, 985, 989, 1013, 1013, 1013], "ζ = 1/4*": [38, 48, 75, 95, 96, 102, 104, 104, 105, 106, 106, 109, 116, 116, 117, "…", 984, 990, 1007, 1012, 1012], "ζ = 1/2*": [74, 74, 85, 85, 102, 102, 103, 103, 106, 106, 111, 111, 112, 112, 118, 118, 129, 129, 129, 129, 134, 134, 135, 135, 139, 139, 148, 148, 153, 153, "…", 929, 929, 948, 948, 978, 978, 995, 995, 1010, 1010]}, "(ζ, ζ, ζ)": {"ζ = 0": [0, 0, 0, 97, 97, 102, 106, 106, 106, 107, 107, 107, 118, 118, 118, 121, 121, 126, 128, 128, 128, 128, 142, 142, 147, 147, 147, 152, 155, 155, 158, "…", 931, 931, 931, 962, 985, 989, 1013, 1013, 1013], "ζ = 1/2*": [89, 89, 89, 89, 101, 101, 101, 101, 110, 110, 110, 110, 116, 116, 116, 116, 120, 120, 120, 120, 140, 140, 140, 140, 143, 143, 143, 143, 160, 160, 160, 160, 170, 170, 170, 170, 182, 182, 182, 182, 190, 190, 190, 190, 193, 193, 193, 193, 204, 204, 204, 204, 220, 220, 220, 220, 229, 229, 229, 229, "…", 882, 882, 882, 882, 908, 908, 908, 908, 913, 913, 913, 913, 965, 965, 965, 965, 1004, 1004, 1004, 1004], "ζ = 1": [93, 93, 96, 96, 96, 96, 96, 96, 97, 97, 97, 97, 121, 121, 121, 121, 121, 121, 123, 123, 126, 126, 126, 126, 143, 143, 143, 143, 157, 157, 157, 157, 157, 157, 178, 178, 178, 178, 178, 178, 193, 193, 197, 197, 197, 197, 197, 197, 218, 218, 223, 223, 223, 223, 223, 223, 238, 238, 238, 238, 238, 238, 244, 244, 244, 244, 244, 244, "…", 873, 873, 873, 873, 873, 873, 881, 881, 881, 881, 881, 881, 927, 927, 927, 927, 927, 927, 960, 960, 992, 992, 992, 992, 992, 992]}}, "density_of_states": {"bin_width_cm-1": 100, "percent_of_modes": [2, 17, 18, 17, 13, 10, 3, 0, 14, 5, 1]}, "mean_frequency_cm-1": 443, "mean_frequency_by_element_cm-1": {"Mn": 163, "Cr": 336, "Si": 576, "O": 497}, "debye_temperature_of_the_mean_frequency_K": 849, "widest_gap_cm-1": 170, "branch_groups": [{"branches": 192, "range_cm-1": [0, 661], "kinetic_energy_percent": {"O": 58, "Mn": 19, "Cr": 12, "Si": 11}}, {"branches": 48, "range_cm-1": [831, 1013], "kinetic_energy_percent": {"O": 70, "Si": 30}}], "zero_point_energy_meV_per_atom": 82.3, "vibrational_free_energy_meV_per_atom": {"50 K": 82, "100 K": 81, "200 K": 75, "298 K": 61, "600 K": -12, "1000 K": -161}, "vibrational_entropy_J_per_K_mol_atoms": {"50 K": 0.7, "100 K": 3.2, "200 K": 9.8, "298 K": 15.8, "600 K": 29.8, "1000 K": 41.6}, "isochoric_heat_capacity_J_per_K_mol_atoms": {"50 K": 1.8, "100 K": 6.1, "200 K": 13.1, "298 K": 17.2, "600 K": 22.2, "1000 K": 23.9}, "isochoric_specific_heat_at_298_K_J_per_g_K": 0.63, "mean_on_site_force_constant_N_per_m": {"Mn": 106, "Cr": 409, "Si": 686, "O": 290}, "rms_displacement_along_one_axis_at_298_K_Å": {"Mn": 0.088, "Cr": 0.056, "Si": 0.058, "O": 0.074}, "rms_displacement_along_one_axis_at_0_K_Å": {"Mn": 0.047, "Cr": 0.035, "Si": 0.039, "O": 0.053}}, "ground_state": {"method": "r²SCAN+U", "program": "dft", "energy_above_hull_meV_per_atom": 14, "magnetic_order": "ferromagnetic"}, "notes_on_the_results": {"notes": ["The optical frequencies at Γ are without the shift of the longitudinal modes, which takes none above the highest.", "The zone's boundary is listed only where a wave doubles the cell. The softest mode there has 79% of its kinetic energy on Mn and 10% on Cr. Mn moves furthest.", "The forces are those of its calculated ferromagnetic order at 0 K."]}, "run_times": {"this_property": ["r²SCAN+U single point, 19 runs (spin-polarised): from 29 s (80 atoms, 32 k-points) to 7.3 min (160 atoms, 16 k-points) on 16 vCPUs (AMD EPYC), summing to 65 min.", "PBEsol+U single point, 2 runs (80 atoms, spin-polarised): 19 s (3×3×3 k-mesh) and 39 s (4×4×4 k-mesh) on 16 vCPUs.", "PBEsol+U relaxation (80 atoms, 3×3×3 k-mesh, spin-polarised, 5 steps): 22 s on 16 vCPUs (AMD EPYC).", "PBEsol+U single point with band energies, 3 runs (80 atoms, 4×4×4 k-mesh, spin-polarised): from 37 s (bands at 11 k-points) to 40 s (bands at 8 k-points) on 16 vCPUs (AMD EPYC), summing to 1.9 min.", "PBEsol+U DFPT permittivity and Born charges with their ground state (80 atoms, 3×3×3 k-mesh, further k-points of its own for the field's response, spin-polarised): 1.9 min on 16 vCPUs (AMD EPYC).", "phonopy, phonon spectrum and thermal properties from given force constants (80 atoms): 11 s on 4 vCPUs (AMD EPYC).", "phonopy, phonon density of states from given force constants (80 atoms): 4 s on 4 vCPUs (AMD EPYC).", "phonopy, phonon dispersion from given force constants (80 atoms): 3 s on 4 vCPUs (AMD EPYC).", "Together these used 19 vCPU-hours."]}}